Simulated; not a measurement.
{"formula": "IrAsTe", "space_group": "P2_13", "property": "lattice thermal conductivity", "of": {"temperature_K": 600}, "method": {"name": "the phonons' Boltzmann equation with three-phonon, four-phonon and isotope scattering, and wave-like tunnelling between branches, on forces from r²SCAN", "program": "The DFT code, phono3py 4.13 and FourPhonon 1.3, with our own scripts for the force constants", "known_error": "In our test of r²SCAN near 300 K on 44 crystals that are bonded in three dimensions, it lay typically 13% above single crystals' measured values and 50% above polycrystals', and one in ten was off by a factor of 2."}, "notes": ["The crystal is taken as perfectly ordered, and any mixing of its elements on one kind of site, as in a solid solution, would usually lower the conductivity, and greatly if their masses differ widely.", "The conductivity is a mean over directions, for the perfect lattice as it is at 0 K, whether or not that survives to this temperature.", "The force constants were fitted to the forces in 90 randomly displaced supercells, with Born charges found by perturbation theory with r²SCAN.", "The strongest bonds set the cubic forces' share, which says little of a loosely held atom.", "The carriers' medians are weighted by the heat that each mode carries, and that of the free path needn't be the product of the other two. These medians follow whichever modes still carry the heat, so more scattering can raise them.", "Branches are counted from the lowest at each wavevector.", "The phonons' mesh has 729 wavevectors, and a listed mode's share of the heat is that of all its equivalent wavevectors together. The modes nearest Γ also stand for the longer waves that the mesh misses, so their shares, and those of the lowest frequencies, depend on the mesh.", "Tunnelling between branches is in the conductivity, and is left out of the shares of the heat and of the medians.", "The grains' walls are taken to scatter every phonon.", "Wavevectors q are in the reciprocal axes of the conventional cell.", "The values leave out spin–orbit coupling."], "caution": "The crystal's structure or ground state is in some doubt; see the notes after the results.", "values": {"conductivity_W_per_m_K": 9.6, "isotopically_pure_conductivity_W_per_m_K": 9.8, "conductivity_in_100_nm_grains_W_per_m_K": 5.9, "frequency_below_which_heat_is_carried_in_100_nm_grains_cm-1": {"50%": 80, "90%": 136}, "percent_of_heat_by_the_lowest_three_branches_in_100_nm_grains": 68, "lattice_thermal_diffusivity_mm2_per_s": 4.7, "isochoric_heat_capacity_MJ_per_m3_K": 2.05, "heat_carriers": {"median_free_path_nm": 60, "median_speed_km_per_s": 2.7, "median_lifetime_ps": 19, "percent_of_heat_capacity_that_carries_half_the_heat": 1.9}, "frequency_below_which_heat_is_carried_cm-1": {"50%": 67, "90%": 122}, "percent_of_heat_by_frequency_cm-1": {"0 to 20": 4, "20 to 40": 16, "40 to 60": 22, "60 to 80": 23, "80 to 100": 17, "100 to 120": 8, "120 to 140": 5, "140 to 160": 4, "over 160": 2}, "percent_of_heat_by_branch": {"1": 31, "2": 24, "3": 23, "4": 5, "5": 3, "6": 1, "7 to 36": 13}, "modes_that_carry_the_most_heat": [{"branch": 3, "at": "q = (1/9, 1/9, 0)", "equivalent_wavevectors": 12, "frequency_cm-1": 42, "speed_km_per_s": 4.8, "lifetime_ps": 42, "percent_of_heat": 4.6}, {"branch": 3, "at": "q = (1/9, 0, 0)", "equivalent_wavevectors": 6, "frequency_cm-1": 32, "speed_km_per_s": 5.3, "lifetime_ps": 47, "percent_of_heat": 3.6}, {"branch": 1, "at": "q = (1/9, 1/9, 0)", "equivalent_wavevectors": 12, "frequency_cm-1": 23, "speed_km_per_s": 2.8, "lifetime_ps": 78, "percent_of_heat": 2.9}, {"branch": 2, "at": "q = (1/9, 1/9, 0)", "equivalent_wavevectors": 12, "frequency_cm-1": 29, "speed_km_per_s": 3.3, "lifetime_ps": 51, "percent_of_heat": 2.7}, {"branch": 3, "at": "q = (2/9, 1/9, 1/9)", "equivalent_wavevectors": 24, "frequency_cm-1": 71, "speed_km_per_s": 4.4, "lifetime_ps": 18, "percent_of_heat": 2.4}, {"branch": 1, "at": "q = (1/9, 0, 0)", "equivalent_wavevectors": 6, "frequency_cm-1": 16, "speed_km_per_s": 2.8, "lifetime_ps": 100, "percent_of_heat": 2.1}, {"branch": 3, "at": "q = (1/9, 1/9, 1/9)", "equivalent_wavevectors": 8, "frequency_cm-1": 50, "speed_km_per_s": 4.7, "lifetime_ps": 32, "percent_of_heat": 1.9}, {"branch": 2, "at": "q = (1/9, 0, 0)", "equivalent_wavevectors": 6, "frequency_cm-1": 17, "speed_km_per_s": 2.8, "lifetime_ps": 89, "percent_of_heat": 1.9}], "heat_capacity_weighted_anharmonic_linewidth_percent_of_frequency": 0.49, "cubic_forces_at_classical_thermal_displacements_percent_of_harmonic": 15, "four_phonon_percent_of_heat_carrying_phonons_scattering": 4, "tunnelling_percent_of_conductivity": 1}, "structure": {"cell": {"a": 6.204}, "sites": [["Ir", "4a", 0.0111, 0.0111, 0.0111], ["As", "4a", 0.6221, 0.6221, 0.6221], ["Te", "4a", 0.3784, 0.3784, 0.3784]], "relaxed_in": "r²SCAN", "starting_structure": "a calculated one from the Materials Project"}, "ground_state": {"method": "r²SCAN", "program": "dft", "energy_above_hull_meV_per_atom": 0, "magnetic_order": "none"}, "notes_on_the_results": {"notes": ["The conductivity would be 5% higher without four-phonon scattering, and unchanged in the relaxation-time approximation.", "Our own correction for the longest sound waves, which phono3py's mesh samples poorly, gives 9% of the conductivity.", "By the fitted force constants, the lowest optical mode at Γ is 105 cm⁻¹, with 46% of its kinetic energy on Ir, 40% on Te and 13% on As; and the lowest mode of the waves that double the cell, at X, is 71 cm⁻¹, moving the atoms mostly across the wavevector, with 49% of its kinetic energy on Ir, 34% on Te and 18% on As. A mode can be low because its atoms are heavy, so these shares needn't show which atom is held most loosely.", "A separate calculation of its harmonic spectrum, by frozen waves, found no imaginary mode at its own wavevectors.", "The remaining notes are on the crystal's structure and ground state.", "Without spin–orbit coupling, a narrow gap in r²SCAN of a compound of Sb, Te, Hg or Tl can be too wide as well as too narrow."]}, "run_times": {"this_property": ["Drawing of randomly displaced supercells: 2 s on 4 vCPUs (AMD EPYC).", "r²SCAN single point, 82 runs: from 8 s (48 atoms, 6 k-points) to 52 s (60 atoms, 18 k-points) on 16 vCPUs, summing to 27 min.", "r²SCAN single point, 12 runs (36 atoms): from 27 s (2×2×2 k-mesh) to 39 s (9 k-points) on 4 vCPUs (AMD EPYC), summing to 6.5 min.", "r²SCAN DFPT permittivity and Born charges with their ground state (12 atoms, 54 k-points, further k-points of its own for the field's response): 15 s on 16 vCPUs (AMD EPYC).", "phono3py and FourPhonon, phonon Boltzmann transport with three-phonon scattering and randomly sampled four-phonon processes, after a fit of force constants to given forces (12 atoms, 729 three-phonon q-points): 1.9 min on 16 vCPUs (Intel Xeon).", "Together these used 8.2 vCPU-hours."]}}